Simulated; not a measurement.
{"material": "GaN with Lu on 16.7% of the cation sites, as a (0001) film at -1% biaxial strain", "series": ["GaN with 8 X on cation sites, in a cell of 48 formula units, as a film at -1% strain: the element X changes", "GaN with n Lu on cation sites, in a cell of 48 formula units, as a film at -1% strain: the number n changes", "GaN with 8 Lu on cation sites, in a cell of 48 formula units, as a film: the strain changes"], "method": "Plane-wave PAW DFT in our DFT code, with static nuclei, in a neutral periodic cell of 48 formula units, Ga40Lu8N48. Structures were searched with the learned potential PET-MAD, which also proposed the steps, and relaxed on r²SCAN+rVV10's forces at the k-point (¼, ¼, ¼). Values in r²SCAN, PBEsol and LDA are each relaxed again in that functional, on its own lattice, and HSE06's are single points on the r²SCAN+rVV10 structures. Energies, gaps and charges are taken on four k-points that include Γ, after a search for lower electronic states, which also tries spin in the main method, and in the others if the gap is narrow. A gap is between the last filled and the first empty level there, a defect's included. The smooth cutoff is centred at 570 eV, or 510 eV in HSE06. The film is a bulk cell with no surfaces, whose plane is held at this strain from the same composition's stress-free wurtzite phase (positive is tensile). Its height is free. The cations are in one fixed quasi-random arrangement. Coordinations are Hoppe's effective ones, with their weighted bond lengths. The layered structure is the wurtzite's own cell, relaxed with each column's mean buckling held at zero, so it needn't be a minimum. Two cells' levels are lined up by the mean electrostatic potential at their N atoms. There is no vibrational, surface or interface energy.", "known_errors": ["The checks against measurements give mean differences, for r²SCAN+rVV10 unless another method is named. Our marks were set beforehand. A value's is in brackets, and changes between compositions or stresses have to be within 50% of their size, with 80% going the right way.", "The lattice constant a, against AlScN and GaScN films: 0.8% off on 13 values (mark 1%); the changes are 31% off; 9 of 9 go the right way. This met our marks.", "The ratio c/a, against AlScN, AlBN, GaScN and ZnMgO films: 0.9% off on 20 values (mark 1.5%); the changes are 33% off; 12 of 12 go the right way. This met our marks.", "The HSE06 gap, against AlScN, AlBN, AlYN and ZnMgO films: 12% off on 13 values (mark 10%); the changes are 39% off; 7 of 8 go the right way. This missed our marks.", "The dopant's share past which rock salt is lower than wurtzite, against where it first appears in films: 33% off on 4 values (mark 25%). This missed our marks. It's 49% against 35 to 40% in AlScN, 37% against 58% in ZnMgO, and 19% against 30% in AlCrN.", "Other dopants weren't checked, nor the effects of vacancies or strain.", "VASP's r²SCAN+rVV10 differs by 1% on 7 energies (of 339 meV per formula unit on average).", "In undoped crystals, on 33 energies (of 350 meV per formula unit on average), the differences from the RPA are 3% for r²SCAN+rVV10, 5% for r²SCAN, 9% for PBEsol, 6% for LDA and 4% for HSE06.", "A doped cell's stress-free phases are searched twice, the second time harder. So a lower form may remain.", "Another quasi-random arrangement of the dopants changed 36 energies between phases by 5% on average, and 27 meV per formula unit at most."], "energy_over_the_wurtzite_phase_meV_per_formula_unit": {"layered hexagonal (held flat)": {"r²SCAN+rVV10": 507.4, "r²SCAN": 496.8, "PBEsol": 481.0, "LDA": 507.0, "HSE06": 509.0, "methods_agree_on_the_sign": "yes"}}, "lowest_of_these": {"r²SCAN+rVV10": "wurtzite", "r²SCAN": "wurtzite", "PBEsol": "wurtzite", "LDA": "wurtzite", "HSE06": "wurtzite"}, "changes": {"from": "GaN with Lu on 16.7% of the cation sites, as a (0001) film at 0% biaxial strain", "the layered hexagonal (held flat) phase's energy over the wurtzite phase's, in meV per formula unit": {"r²SCAN+rVV10": 52.1, "r²SCAN": 46.3, "PBEsol": 49.8, "LDA": 54.4, "HSE06": 46.6, "methods_agree_on_the_sign": "yes"}, "the wurtzite phase's gap, in eV": {"r²SCAN+rVV10": 0.13, "r²SCAN": 0.13, "PBEsol": 0.12, "LDA": 0.11, "HSE06": 0.14, "methods_agree_on_the_sign": "yes"}, "the wurtzite phase's last filled and first empty levels, in eV": {"HSE06": [-0.08, 0.06]}}, "phases": {"wurtzite": {"search": "PET-MAD relaxed 17 starts, of which 17 kept this phase, and r²SCAN+rVV10 refined 1.", "r²SCAN+rVV10": {"a_A": 3.233, "c_A": 5.27, "c_over_a": 1.63, "mean_u": 0.3777, "least_and_most_buckling_of_a_column_A": [0.42, 0.72], "volume_per_cation_site_A3": 23.84, "by_element": {"Ga": {"coordination": 4.0, "bond_A": 1.948, "bader_charge_e": 1.65}, "Lu": {"coordination": 4.0, "bond_A": 2.146, "bader_charge_e": 1.95}, "N": {"coordination": 3.8, "bond_A": 1.967, "bader_charge_e": -1.7}}, "mean_stress_in_the_plane_GPa": -3.6}, "r²SCAN": {"a_A": 3.24, "c_A": 5.282}, "PBEsol": {"a_A": 3.236, "c_A": 5.279}, "LDA": {"a_A": 3.205, "c_A": 5.231}, "gap_eV": {"r²SCAN+rVV10": 2.55, "r²SCAN": 2.55, "PBEsol": 2.1, "LDA": 2.32, "HSE06": 3.4}}, "layered hexagonal (held flat)": {"r²SCAN+rVV10": {"a_A": 3.233, "c_A": 5.199, "c_over_a": 1.608, "mean_u": 0.5, "least_and_most_buckling_of_a_column_A": [0.0, 0.0], "volume_per_cation_site_A3": 23.53, "by_element": {"Ga": {"coordination": 3.1, "bond_A": 1.843, "bader_charge_e": 1.67}, "Lu": {"coordination": 4.1, "bond_A": 2.125, "bader_charge_e": 1.96}, "N": {"coordination": 2.9, "bond_A": 1.862, "bader_charge_e": -1.71}}, "mean_stress_in_the_plane_GPa": -21.2}, "r²SCAN": {"a_A": 3.24, "c_A": 5.309}, "PBEsol": {"a_A": 3.236, "c_A": 5.216}, "LDA": {"a_A": 3.205, "c_A": 5.143}, "gap_eV": {"r²SCAN+rVV10": 2.22, "r²SCAN": 2.17, "PBEsol": 1.76, "LDA": 2.01, "HSE06": 3.05}, "last_filled_and_first_empty_levels'_shifts_from_the_wurtzite_phase_eV": {"HSE06": [0.44, 0.09]}}}, "r²SCAN+rVV10_structure_of_the_wurtzite_phase": {"cell_A": [[9.698, 0.0, 0.0], [0.0, 11.198, 0.0], [0.0, 0.0, 10.54]], "fractional_positions": {"Ga": "0.0014 0.0007 0.9997; 0.1637 0.2475 0.9987; 0.9985 0.1632 0.2491; 0.1618 0.4095 0.2479; 0.9947 0.0001 0.4999; 0.1589 0.2499 0.4992; 0.9981 0.1667 0.7495; 0.1633 0.4116 0.7523; 0.0058 0.5027 0.9966; 0.1586 0.7546 0.0022; 0.0019 0.6722 0.2499; 0.1595 0.9230 0.2476; 0.9958 0.4999 0.5054; 0.1577 0.7549 0.4994; 0.9975 0.6674 0.7488; 0.1590 0.9205 0.7528; 0.3291 0.9995 0.0010; 0.4992 0.2506 0.0041; 0.3299 0.1717 0.2460; 0.5058 0.4049 0.2500; 0.5049 0.2453 0.4956; 0.3300 0.1615 0.7524; 0.3301 0.4916 0.0118; 0.4996 0.7516 0.9987; 0.5022 0.9246 0.2522; 0.5063 0.7529 0.5057; 0.5000 0.9193 0.7495; 0.8342 0.2513 0.9955; 0.6698 0.1622 0.2539; 0.6735 0.9979 0.5012; 0.8340 0.2495 0.5044; 0.6689 0.1646 0.7452; 0.8389 0.4181 0.7527; 0.6654 0.5000 0.9987; 0.8410 0.7495 0.9968; 0.8384 0.9189 0.2529; 0.6741 0.4999 0.5083; 0.8352 0.7495 0.5048; 0.6738 0.6713 0.7513; 0.8392 0.9154 0.7474", "Lu": "0.3318 0.0029 0.4951; 0.5039 0.4063 0.7508; 0.3285 0.6710 0.2366; 0.3303 0.4955 0.4865; 0.3282 0.6711 0.7571; 0.6680 0.0014 0.9961; 0.8404 0.4135 0.2486; 0.6692 0.6722 0.2504", "N": "0.9979 0.0035 0.1854; 0.1605 0.2466 0.1841; 0.9960 0.1642 0.4372; 0.1422 0.4082 0.4311; 0.9982 0.0042 0.6860; 0.1646 0.2467 0.6879; 0.9988 0.1657 0.9354; 0.1667 0.4127 0.9392; 0.0178 0.5118 0.1798; 0.1498 0.7652 0.1833; 0.9973 0.6638 0.4379; 0.1488 0.9145 0.4310; 0.0029 0.5003 0.6919; 0.1491 0.7607 0.6840; 0.0028 0.6654 0.9337; 0.1648 0.9185 0.9393; 0.3310 0.0041 0.1922; 0.5036 0.2409 0.1890; 0.3301 0.1860 0.4295; 0.5222 0.4083 0.4376; 0.3282 0.9966 0.6993; 0.4977 0.2266 0.6784; 0.3327 0.1669 0.9404; 0.4962 0.4167 0.9536; 0.3345 0.4788 0.2001; 0.5022 0.7705 0.1786; 0.3326 0.6843 0.4459; 0.5162 0.9129 0.4365; 0.3223 0.4928 0.6887; 0.5135 0.7568 0.6897; 0.3284 0.6618 0.9677; 0.4846 0.9114 0.9326; 0.6708 0.9997 0.2003; 0.8329 0.2344 0.1801; 0.6720 0.1632 0.4403; 0.8340 0.4152 0.4534; 0.6714 0.9982 0.6916; 0.8338 0.2516 0.6903; 0.6649 0.1837 0.9287; 0.8369 0.4194 0.9416; 0.6567 0.4944 0.1807; 0.8479 0.7594 0.1810; 0.6692 0.6648 0.4546; 0.8348 0.9134 0.4401; 0.6810 0.5073 0.6931; 0.8367 0.7516 0.6893; 0.6685 0.6683 0.9405; 0.8489 0.9101 0.9308"}}, "run_times": ["one phase's search with PET-MAD, and its r²SCAN+rVV10 relaxations in our DFT code (96 atoms): 163 s on 4 vCPUs (AMD EPYC).", "one phase's search with PET-MAD, and its r²SCAN+rVV10 relaxations in our DFT code (96 atoms): 118 s on 8 vCPUs (AMD EPYC).", "one phase's r²SCAN+rVV10 relaxations in our DFT code as a clamped film, with starts and steps from PET-MAD (96 atoms): 153 s on 8 vCPUs (Intel Xeon).", "one route's r²SCAN+rVV10 relaxations and elastic bands in our DFT code, with starts and steps from PET-MAD (96 atoms): 1,936 s on 8 vCPUs (Intel Xeon).", "r²SCAN+rVV10 single points in our DFT code, with a search for lower electronic states and Bader charges (96 atoms): 1,050 s on 8 vCPUs (Intel Xeon).", "the phases, bands and saddle relaxed again in r²SCAN, in our DFT code, with steps from PET-MAD (96 atoms): 1,791 s on 8 vCPUs (Intel Xeon).", "r²SCAN single points in our DFT code, with a search for lower electronic states (96 atoms): 462 s on 8 vCPUs (Intel Xeon).", "the phases, bands and saddle relaxed again in PBEsol, in our DFT code, with steps from PET-MAD (96 atoms): 583 s on 8 vCPUs (Intel Xeon).", "PBEsol single points in our DFT code, with a search for lower electronic states (96 atoms): 124 s on 8 vCPUs (Intel Xeon).", "the phases, bands and saddle relaxed again in LDA, in our DFT code, with steps from PET-MAD (96 atoms): 1,098 s on 8 vCPUs (Intel Xeon).", "LDA single points in our DFT code, with a search for lower electronic states (96 atoms): 241 s on 8 vCPUs (Intel Xeon).", "HSE06 single points in our DFT code, with a search for lower electronic states (96 atoms): 1,365 s on 16 vCPUs (AMD EPYC)."]}